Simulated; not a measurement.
{"formula": "C4H3BF2LiNO4", "space_group": "Pnma", "property": "spin–orbit splittings at the band edges", "method": {"name": "r²SCAN with spin–orbit coupling", "program": "dft", "known_error": "In our tests on 11 semiconductors with no atom heavier than tellurium, r²SCAN's split-off energies were typically 5% under the measured ones (in Carrier and Wei, arXiv:cond-mat/0403409), while its gaps are usually too narrow, and its spin splittings have had only one test against measurement (Sakano et al., arXiv:1205.3005)."}, "notes": ["The bands, and so the gap, were made self-consistent with spin–orbit coupling, with no atom moved.", "The crystal has an inversion, which with time reversal keeps every level twofold, so no band's spins are split.", "Coordinates of k are in the reciprocal axes of the conventional cell.", "The remaining notes are on the crystal's structure and ground state.", "The gap in r²SCAN+rVV10 is typically 20 to 30% too narrow, by our tests."], "values": {"r²SCAN_gap_without_the_coupling_eV": 4.32, "r²SCAN_gap_with_the_coupling_eV": 4.32, "valence_top_at": "near k = (0.33, 0.5, 0)", "conduction_bottom_at": "zone-boundary point k = (0.5, 0, 0)", "valence_spin_splitting_meV": 0, "valence_spin_splitting_coefficient_α_eV_Å": 0, "conduction_spin_splitting_meV": 0, "conduction_spin_splitting_coefficient_α_eV_Å": 0}, "structure": {"cell": {"a": 7.944, "b": 6.077, "c": 14.473}, "sites": [["Li", "4c", 0.0383, 0.25, 0.0291], ["B", "4c", 0.0824, 0.25, 0.6923], ["C", "4c", 0.1027, 0.25, 0.4158], ["C", "4c", 0.4224, 0.25, 0.0755], ["C", "8d", 0.0653, 0.1246, 0.8413], ["O", "8d", 0.0558, 0.0181, 0.9124], ["O", "8d", 0.0759, 0.0541, 0.7573], ["N", "4c", 0.2785, 0.25, 0.0664], ["H", "4c", 0.1378, 0.25, 0.3429], ["H", "8d", 0.1538, 0.1037, 0.4491], ["F", "4c", 0.2298, 0.25, 0.6436], ["F", "4c", 0.4426, 0.25, 0.8635]], "relaxed_in": "r²SCAN+rVV10", "starting_structure": "a measured one from the Crystallography Open Database"}, "ground_state": {"method": "r²SCAN+rVV10", "program": "dft", "energy_above_hull_meV_per_atom": 183, "magnetic_order": "none"}, "notes_on_the_results": {"notes": ["Without the coupling, neither edge is a threefold level that lies clear of the other bands, so no split-off energy is given.", "The remaining notes are on the crystal's structure and ground state.", "Its volume ends 5% smaller than in the measured structure from which it began. The calculation leaves out thermal and zero-point expansion."]}, "run_times": {"this_property": ["r²SCAN single point, 2 runs (64 atoms): 10 s (18 k-points) and 18 s (60 k-points) on 16 vCPUs (AMD EPYC).", "r²SCAN single point with band energies, 3 runs (64 atoms, 18 k-points): from 13 s (bands at 19 k-points) to 21 s (bands at 38 k-points) on 16 vCPUs (AMD EPYC), summing to 52 s.", "r²SCAN+SOC single point with band energies (64 atoms, 18 k-points, with a search for the band edges over many further k-points): 48 s on 16 vCPUs (AMD EPYC).", "Together these used 34 vCPU-minutes."]}}